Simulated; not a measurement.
{"formula": "Rb2(O2)F6", "space_group": "P1", "property": "refractive index and optical absorption", "method": {"name": "r²SCAN by independent particles, moved to HSE06's gap, without excitons, local fields, phonons or spin–orbit coupling", "program": "dft", "known_error": "In our tests on 54 crystals with direct gaps over 1.2 eV, it missed the refractive index measured below the gap by 3% on average, while Abbe numbers were about a quarter too high, and absorption near the edge was often only half the measured."}, "notes": ["Local fields, which are strong in a molecule or a molecular ion, would lower the index most along its bonds, and can halve the birefringence.", "The onsets share the error of HSE06's gap. In our tests on 150 semiconductors to which it gave 1 to 4 eV, HSE06 missed the measured gap by 0.3 eV on average, and was up to about 1 eV too narrow in ionic ones.", "Coordinates of k are in the reciprocal axes of the conventional cell.", "The remaining notes are on the crystal's structure and ground state.", "DFT overbinds the F₃⁻ ion. In our test of the free ion, F⁻ and F₂ bind by 1.03 eV in CCSD(T), but by 1.76 in r²SCAN and 1.24 in HSE06. So a crystal that holds it can seem more stable than it is, by about that difference for each ion. In our tests on three salts of Br₃⁻ and I₃⁻, which are measured from the solid halogens, r²SCAN and HSE06 differed by under 0.1 eV, against 0.6 to 0.7 for those of F₃⁻.", "The gap of a halide in r²SCAN is typically 25 to 35% too narrow, by our tests."], "caution": "The crystal's structure or ground state is in some doubt; see the notes after the results.", "structure": {"cell": {"a": 5.248, "b": 5.736, "c": 6.447, "alpha": 69.37, "beta": 89.7, "gamma": 87.97}, "sites": [["Rb", "1a", 0, 0, 0], ["Rb", "1a", 0.5001, 0.4174, 0.2389], ["O", "1a", 0.5581, 0.8075, 0.5992], ["O", "1a", 0.7231, 0.6569, 0.639], ["F", "1a", 0.0141, 0.2276, 0.3341], ["F", "1a", 0.0477, 0.9946, 0.5672], ["F", "1a", 0.5138, 0.9034, 0.272], ["F", "1a", 0.6054, 0.3709, 0.7162], ["F", "1a", 0.4992, 0.8604, 0.8616], ["F", "1a", 0.9934, 0.4797, 0.0686]], "relaxed_in": "r²SCAN", "starting_structure": "a calculated one from the Open Quantum Materials Database"}, "values": {"refractive_index_at_long_wavelengths": 1.81, "electronic_permittivity": 3.27, "refractive_index_at_589_nm": 2.01, "refractive_index_at_589_nm_by_polarisation": {"at 7° from a": 1.43, "at 10° from b": 1.93, "nearly perpendicular to the ab plane": 2.53}, "birefringence_at_long_wavelengths": 0.771, "birefringence_at_589_nm": 1.1, "abbe_number": 3.7, "onset_of_direct_absorption_at_1_per_μm_eV": 2.85, "onset_above_band_gap_eV": 0.0, "onset_of_direct_absorption_at_10_per_μm_eV": 2.89, "direct_absorption_at_589_nm_per_μm": 0, "efficiency_of_an_ideal_solar_cell_0.5_μm_thick_by_direct_absorption_percent": 6.4}, "ground_state": {"method": "r²SCAN", "program": "dft", "energy_above_hull_meV_per_atom": 27, "magnetic_order": "none"}, "notes_on_the_results": {"notes": ["Every transition is moved up by 0.97 eV, which makes the least direct gap 2.85 eV, as in HSE06. That is also its band gap.", "The transition across r²SCAN's least direct gap, at the zone-boundary point k = (0, 0, 0.5), is weak: its Kane energy 2|p|²/m is 0.48 eV, as a mean over polarisations. No transition at that point up to 3.0 eV higher has a mean Kane energy of 1 eV. But absorption is strong just above that gap, so the transition across the least direct gap doesn't describe the edge.", "Some polarisation reaches 1 per μm at 2.85 eV, and at 3.51 eV all of them do, a spread of 0.67 eV. The first polarisation lies at 3° from c and the last at 14° from a, 88° apart.", "Up to 10 eV, the mean ε₂, smoothed by 0.1 eV, has peaks of 5.2 at 3.0 eV, 6.9 at 4.2 eV, 2.3 at 5.6 eV and 0.32 at 9.1 eV.", "Sunlight (AM1.5G) offers 2.8 mA/cm² above the band gap of 2.85 eV, of which a film 500 nm thick on a mirror, with no reflection at its front, absorbs 2.7. With only the radiative loss of a perfect absorber with that gap, a film's efficiency would be 6.4%.", "The remaining notes are on the crystal's structure and ground state.", "The crystal's relaxation moved far from the starting structure."]}, "run_times": {"this_property": ["HSE06 single point with band energies (10 atoms, 60 k-points, bands at 9 k-points): 12 s on 16 vCPUs (AMD EPYC).", "r²SCAN single point with independent-particle optics (10 atoms, 96 k-points, 48-point k-mesh for the optics, 73 bands, k·p interpolation between the k-points): 75 s on 4 vCPUs (Intel Xeon).", "r²SCAN single point with independent-particle optics (10 atoms, 96 k-points, 1 k-point for the optics, 16 empty bands): 53 s on 4 vCPUs (Intel Xeon).", "Together these used 12 vCPU-minutes."]}}